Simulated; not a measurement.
{"formula": "CsNa2Cu3As2", "space_group": "R-3m", "property": "electric field gradients and quadrupole couplings", "method": {"name": "r²SCAN", "program": "dft", "known_error": "In our tests on 74 crystals, 83 quadrupole couplings of various elements lay typically 10% from the measured ones, and within 25% four times in five, though small ones can be far off."}, "notes": ["The gradients are for atoms at rest. Vzz is the tensor's principal value of largest size. A coupling is the size of eQVzz/h, for the isotope's tabulated quadrupole moment Q (Stone, IAEA, INDC(NDS)-0833, 2021)."], "values": {"sites": {"Cs": {"Vzz_1e21_V_per_m2": -4.91, "asymmetry": 0.0, "isotope": "133Cs", "quadrupole_coupling_size_MHz": 0.407, "highest_NQR_line_MHz": 0.087}, "Na": {"Vzz_1e21_V_per_m2": 1.71, "asymmetry": 0.0, "isotope": "23Na", "quadrupole_coupling_size_MHz": 4.3, "highest_NQR_line_MHz": 2.15}, "Cu": {"Vzz_1e21_V_per_m2": -7.59, "asymmetry": 0.19, "Vzz_axis": "towards a neighbouring As", "isotope": "63Cu", "quadrupole_coupling_size_MHz": 40.4, "highest_NQR_line_MHz": 20.3}, "As": {"Vzz_1e21_V_per_m2": 1.85, "asymmetry": 0.0, "isotope": "75As", "quadrupole_coupling_size_MHz": 13.9, "highest_NQR_line_MHz": 6.96}}}, "structure": {"cell": {"a": 5.262, "c": 24.19}, "sites": [["Cs", "3a", 0, 0, 0], ["Na", "6c", 0, 0, 0.4324], ["Cu", "9d", 0.5, 0, 0.5], ["As", "6c", 0, 0, 0.2412]], "relaxed_in": "r²SCAN", "starting_structure": "a calculated one, made by putting other elements into a structure from the Materials Project or the Crystallography Open Database and relaxing it with the learned potential PET-OMat"}, "ground_state": {"method": "r²SCAN", "program": "dft", "energy_above_hull_meV_per_atom": 0, "magnetic_order": "none"}, "notes_on_the_results": {"notes": ["By Löwdin's projections, Cu's d orbitals hold 9.80 electrons, and dxy + dx²−y² − (dxz + dyz)/2 − dz² is +0.10, with z along the axis of Vzz. These counts move charge from anions to cations, so they compare only between sites with like neighbours, and to about 0.03 electron. A positive imbalance makes Vzz more positive, but uneven p orbitals, which aren't counted, often outweigh it.", "The remaining notes are on the crystal's structure and ground state.", "At its size, the gap in r²SCAN is typically 20 to 40% too narrow, by our tests, and can be under half the real one."]}, "run_times": {"this_property": ["r²SCAN single point with electric field gradients (8 atoms, 196 k-points): 11 s on 4 vCPUs (Intel Xeon).", "r²SCAN single point (8 atoms, 196 k-points): 10 s on 4 vCPUs (Intel Xeon).", "Together these used 84 vCPU-seconds."]}}